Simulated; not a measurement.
{"material": "rutile TiO₂ with 1 B for Ti and 1 Ta for Ti in 8 formula units, in the lowest arrangement found, stress-free", "wanted": "its permittivity, soft modes and gap, as a capacitor's dielectric", "series": ["rutile TiO₂ with 1 M for Ti and 1 Ta for Ti in 8 formula units, in the lowest arrangement found, stress-free: M changes", "rutile TiO₂ with 1 B for Ti in 8 formula units, made neutral, in the lowest arrangement found, stress-free: what makes it neutral changes", "rutile TiO₂ with 1 B for Ti and 1 M for Ti in 8 formula units, in the lowest arrangement found, stress-free: M changes", "rutile TiO₂ with n times 1 B for Ti and 1 Ta for Ti, in the lowest arrangement found, stress-free: the share changes"], "method": "Plane-wave PAW DFT in VASP 6.6.1 (a patched build, r10), at 0 K and without spin, in a neutral periodic cell, Ti₆BTaO₁₆. It has a cutoff of 600 eV, mostly the GW potentials, a correction for Pulay stress, and 16 k-points, moved a quarter of a step off Γ. The learned potential PET-MAD relaxed all 4 distinct arrangements of the added and missing atoms. It then searched for distortions from 37 shaken starts, and PBEsol relaxed its lowest 3 minima and went on from the lowest. Each functional relaxed the atoms and the lattice itself, and went on downhill wherever a vibration at Γ was unstable, alone or with a strain, whose stiffness was taken from the learned potential. So only distortions with this cell's period were tried. Force constants are by central differences: along all 69 directions in PBEsol, and along the soft and polar ones (15 in r²SCAN+rVV10 and 16 in the LDA) in the others, with PBEsol's between the rest. Optical permittivities and Born charges are by perturbation theory, which VASP doesn't have for meta-GGAs. So each permittivity that is labelled r²SCAN+rVV10 has that functional's structure and forces, but PBEsol's optical part and Born charges on that structure. For fields of 1 MV/cm, the atoms are relaxed at fixed strain under the field's forces on their zero-field Born charges, with the symmetry that the field leaves. Gaps are on a finer mesh through Γ. A hybrid's is for the r²SCAN+rVV10 structure, as PBEsol's gap there plus the hybrid's change from it on a coarse mesh. The dielectric-dependent hybrid is PBE0 with its share of exact exchange set to 1 over PBEsol's mean optical permittivity there.", "definitions": "Permittivities are relative and at fixed strain, for one domain with classical ions at 0 K, and have no part from moving walls, hopping defects or carriers. a, b and c are the conventional axes of the ideal rutile structure, as this cell deforms them. Where it shears them, values along a, b and c are along the three perpendicular directions that lie nearest to them. A mean is a third of the trace. A numerical range is for every force constant being 0.1 eV/Å² stiffer or softer, and a permittivity is given as over a value where a direction that carries a dipole is too flat to resolve. The permittivity between two fields is the change in electric displacement over the change in field, each applied to the relaxed cell. An axis's soft mode is the lowest transverse vibration that gives at least a tenth of the ions' permittivity along it, or else the one that gives most. Where several give about a tenth, a slight change in the forces can change which that is. A negative frequency is an imaginary one. A polar distortion is one that allows a polarisation which the ions on their ideal sites wouldn't, and may be only a dopant's off-centring. Shifts are from the nearest ideal sites, less the anions' mean shift. Their polarisation has no part from the electrons, and includes that of the atoms that move around a dopant or vacancy, which isn't ferroelectricity. Space groups hold within 0.012 Å, and coordinations are Hoppe's effective ones. A cell's framework is the bonds of the cations on Ti's sites, up to 1.3 times each one's mean length. The cell counts as its phase while it keeps most of the ideal framework's bonds, gains few others, and keeps roughly its shape, so it may be tilted, distorted, or rebuilt around a dopant.", "known_errors": ["Against measurements, where the first method is judged by marks that were set beforehand. In these checks alone, a cell with any polar distortion counts as having a 1/ε of 0, since none of the measured crystals is ferroelectric.", "1/ε of rutile, anatase, SnO₂ and GeO₂ at room temperature, in r²SCAN+rVV10, PBEsol and the LDA: 7 values are off by a mean 27%, 31% and 21%, or with signs −23%, −31% and −19% (mark 20%). That misses.", "1/ε of rutile, titanates and BaZrO₃ under 50 K, in r²SCAN+rVV10, PBEsol and the LDA: 6 values are off by a mean 32%, 49% and 31%, or with signs −27%, −49% and −2.7% (mark 20%). That misses.", "1/ε between undoped oxides or their axes, in r²SCAN+rVV10, PBEsol and the LDA: 20 changes are off by 23%, 24% and 26% of their mean size (mark 50%); the sign is right in 20, 20 and 20 of 20 (mark 80%). That passes. Scored again afterwards, with each polar cell's own permittivity: 20 changes are off by 24%, 26% and 26% of their mean size; the sign is right in 20, 19 and 20 of 20.", "1/ε with doping or alloying, in rutile, perovskites and MgO, where Al in rutile has only a sign, in r²SCAN+rVV10, PBEsol and the LDA: 7 changes are off by 132%, 122% and 136% of their mean size (mark 50%); the sign is right in 8, 5 and 7 of 10 (mark 80%). That misses. Scored again afterwards, with each polar cell's own permittivity: 7 changes are off by 62%, 72% and 63% of their mean size; the sign is right in 8, 6 and 7 of 10.", "SrTiO₃'s permittivity between ±1 MV/cm at room temperature, from a fit that is probably extrapolated, and which of two directions in rutile a field lowers more, in r²SCAN+rVV10, PBEsol and the LDA: 1 value is off by 39%, 54% and 17%, or with signs 39%, 54% and 17% (mark 30%); the sign is right in 1, 1 and 1 of 1 (mark 100%). That misses.", "Undoped oxides' soft modes at room temperature, in r²SCAN+rVV10, PBEsol and the LDA: 11 values are off by a mean 17%, 27% and 15%, or with signs −14%, −27% and −9% (mark 15%). That misses.", "Undoped oxides' lattice constants at room temperature, in r²SCAN+rVV10, PBEsol and the LDA: 12 values are off by a mean 0.2%, 0.3% and 1.2%, or with signs −0.2%, −0.3% and −1.2% (mark 0.5%). That passes.", "Undoped oxides' optical permittivity, which for the first method is PBEsol's on its structure, in r²SCAN+rVV10, PBEsol and the LDA: 7 values are off by a mean 15%, 16% and 15%, or with signs 15%, 16% and 15% (mark 10%). That misses.", "Undoped oxides' gaps, mostly optical ones, in HSE06, the dielectric-dependent hybrid, r²SCAN+rVV10, PBEsol and the LDA: 18 values are off by a mean 8%, 6%, 29%, 42% and 40%, or with signs −2.6%, 3.0%, −29%, −42% and −40% (mark 10%); 11 changes are off by 38%, 20%, 38%, 48% and 43% of their mean size (mark 50%); the sign is right in 10, 11, 10, 9 and 10 of 11 (mark 80%). That passes.", "Undoped rutile TiO₂ is much too soft here. Its permittivity in r²SCAN+rVV10 is about 270 along a and 440 along c, against a measured 90 and 167 at room temperature, and 115 and 251 at 4 K (Samara and Peercy). So it probably turns polar too readily with strain or dopants. In PBEsol even the stress-free crystal distorts, by its vibration at (½, ½, ¼), which the real one doesn't.", "A ferroelectric cell's permittivity is that of one frozen domain. So a dopant or strain that makes it more polar can lower it here, and yet raise it at room temperature, by bringing the Curie point nearer. No such permittivity has a check against measurements.", "A finer k-mesh moved a soft mode's force constant by up to 0.1 eV/Å² in rutile, anatase and SrTiO₃, which is about 3% of a permittivity of 100, and 30% of one of 1,000. Equivalent axes can differ by as much. Four cases were repeated whole on finer meshes, which moved their gaps by under 1%.", "In the first 63 repeats in Quantum ESPRESSO, with other potentials, PBEsol's 1/ε differed by a median 3%. Soft crystals differed more: KTaO₃'s permittivity was about 330 here and 2,500 there, and BaO's 109 and 75.", "A doped cell is one arrangement, and not an average over them. So the arrangement, and the cell's shape, can decide the sign of a change, and of a trend with the share.", "The learned potential slightly favours polar forms. Of the first 135 cells that were searched again from another seed, two ended lower, by 1 and 4 meV per formula unit. "], "doubts": ["Some of these results are doubtful; see the notes after them."], "static_permittivity_along_a_b_c": {"r²SCAN+rVV10": [118, 99.9, 67.8], "PBEsol": [97.1, 66.4, 73.4], "LDA": [118, 97.4, 66.5]}, "mean_static_permittivity": {"r²SCAN+rVV10": 95.3, "PBEsol": 78.9, "LDA": 93.9}, "principal_static_permittivities": {"r²SCAN+rVV10": [62.2, 67.8, 156], "PBEsol": [63.1, 72.4, 101], "LDA": [58.0, 67.5, 156]}, "optical_permittivity_along_a_b_c": {"PBEsol on the r²SCAN+rVV10 structure": [6.33, 6.15, 7.25], "PBEsol": [6.27, 6.06, 7.2], "LDA": [6.41, 6.23, 7.3]}, "along a (the most polarisable axis in PBEsol)": {"static_permittivity's_numerical_range": {"r²SCAN+rVV10": [110, 130], "PBEsol": [93.0, 102], "LDA": [109, 129]}, "permittivity_between_fields_of_±1_MV_per_cm": {"r²SCAN+rVV10": 128, "PBEsol": 165, "LDA": 111}, "polarisation_gained_in_each_field_uC_per_cm2": {"r²SCAN+rVV10": [8.02, 14.44], "PBEsol": [7.65, 21.38], "LDA": [8.18, 11.24]}, "energy_stored_in_each_field_J_per_cm3": {"r²SCAN+rVV10": [3.71, 6.04], "PBEsol": [3.69, 10.41], "LDA": [3.76, 5.44]}}, "soft_mode_along_a_b_c_per_cm": {"r²SCAN+rVV10": [49, 49, 248], "PBEsol": [112, 86, 134], "LDA": [52, 52, 251]}, "its_share_of_the_ions'_permittivity": {"r²SCAN+rVV10": [0.15, 0.3, 0.51], "PBEsol": [0.3, 0.19, 0.12], "LDA": [0.14, 0.26, 0.43]}, "the_cell's_lowest_and_highest_optical_vibration_per_cm": {"PBEsol": [61, 1182]}, "gap_eV": {"r²SCAN+rVV10": 2.58, "PBEsol": 2.23, "LDA": 2.19, "HSE06": 3.76, "dielectric-dependent hybrid": 3.59}, "dielectric-dependent_hybrid's_share_of_exact_exchange": 0.152, "space_group": {"r²SCAN+rVV10": "P1, with a polar distortion", "PBEsol": "P1, with a polar distortion", "LDA": "P1, with a polar distortion"}, "a_b_c_A": {"r²SCAN+rVV10": [4.694, 4.601, 2.92], "PBEsol": [4.712, 4.612, 2.912], "LDA": [4.66, 4.563, 2.894]}, "angles_deg": {"r²SCAN+rVV10": [89.9, 90.0, 89.5], "PBEsol": [90.0, 90.1, 89.4], "LDA": [89.9, 90.1, 89.7]}, "volume_per_formula_unit_A3": {"r²SCAN+rVV10": 31.53, "PBEsol": 31.64, "LDA": 30.76}, "mean_polar_shift_of_Ti_along_a_b_c_A": {"r²SCAN+rVV10": [-0.023, -0.009, -0.051], "PBEsol": [-0.006, 0.004, -0.054], "LDA": [-0.026, -0.019, -0.049]}, "polarisation_of_the_ions'_shifts_by_formal_charges_uC_per_cm2": {"r²SCAN+rVV10": 26.5, "PBEsol": 24.2, "LDA": 28.1}, "what_explains_them_in_r²SCAN+rVV10": {"by_element": {"Ti": {"mean_bond_A": 1.936, "shortest_bond_A": 1.778, "coordination": 5.5, "largest_shift_A": 0.17, "mean_PBEsol_born_charge_along_a_b_c_e": [5.79, 5.53, 6.98]}, "Ta": {"mean_bond_A": 1.977, "shortest_bond_A": 1.894, "coordination": 5.9, "largest_shift_A": 0.06, "mean_PBEsol_born_charge_along_a_b_c_e": [8.12, 7.4, 7.61]}, "B": {"mean_bond_A": 1.391, "shortest_bond_A": 1.375, "coordination": 3.0, "largest_shift_A": 1.15, "mean_PBEsol_born_charge_along_a_b_c_e": [1.56, 3.24, 3.82]}, "O": {"largest_shift_A": 0.27, "mean_PBEsol_born_charge_along_a_b_c_e": [-2.78, -2.74, -3.33]}}, "framework's_bonds": {"ideal": 48, "lost": 3, "new": 0}, "valence_edge": {"over_the_mean_potential_at_the_oxygen_cores_eV": 122.71, "elements'_shares": {"O": 0.97}}, "conduction_edge": {"over_the_mean_potential_at_the_oxygen_cores_eV": 125.29, "elements'_shares": {"Ti": 0.9, "O": 0.06}}}, "changes": {"from": "rutile TiO₂, stress-free", "1000 over the mean static permittivity": {"r²SCAN+rVV10": 7.4, "PBEsol": 10.6, "LDA": 6.6, "methods_agree_on_the_sign": "yes"}, "the permittivity between fields of ±1 MV/cm along the most polarisable axis": {"r²SCAN+rVV10": -176.0, "PBEsol": -250.0, "LDA": -161.0, "methods_agree_on_the_sign": "yes"}, "the gap, in eV": {"r²SCAN+rVV10": 0.37, "PBEsol": 0.36, "LDA": 0.35, "HSE06": 0.36, "dielectric-dependent hybrid": 0.59, "methods_agree_on_the_sign": "yes"}}, "r²SCAN+rVV10_structure": {"cell_A": [[4.713, 4.62, 0.002], [4.675, -4.582, -0.003], [-4.693, -0.022, -5.839]], "fractional_positions": {"Ti": "0.4009 0.8886 0.7766; 0.1410 0.6442 0.2682; 0.2364 0.2614 0.5001; 0.9904 0.0133 0.0062; 0.7611 0.7429 0.4936; 0.5100 0.4915 0.9979", "Ta": "0.8758 0.3720 0.7379", "B": "0.4936 0.0203 0.2465", "O": "0.3840 0.1842 0.7533; 0.3860 0.5747 0.7450; 0.0586 0.7617 0.5014; 0.4489 0.7550 0.5025; 0.1235 0.3265 0.2481; 0.1280 0.9325 0.2482; 0.1957 0.5009 0.9955; 0.8889 0.0777 0.7527; 0.8769 0.6802 0.7428; 0.5439 0.2117 0.4589; 0.9728 0.2624 0.5150; 0.6398 0.4548 0.2494; 0.3315 0.0004 0.0369; 0.7035 0.9931 0.9783; 0.6037 0.8403 0.2487; 0.8050 0.5096 0.9962"}}, "notes_on_the_results": {"doubts": ["In r²SCAN+rVV10 a field of 1 MV/cm seems to switch the cell to another polarisation or form, which may even lie slightly lower, so the permittivity between the fields includes that jump, and may not be reversible.", "In PBEsol a field of 1 MV/cm polarises it over 50% more than its static permittivity would, so it's probably driven into or near another form, and may not come back.", "In r²SCAN+rVV10, PBEsol and the LDA the cell is polar, so its permittivity may be a frozen ferroelectric's, and far from that at room temperature."]}, "run_times": ["a search with the learned potential PET-MAD, 3 runs (24 atoms): 81 to 145 s each on 16 vCPUs (AMD EPYC).", "PBEsol relaxation in VASP, 15 runs (24 atoms): 82 to 1,241 s each on 16 vCPUs (AMD EPYC, Intel Xeon).", "PBEsol forces on displaced atoms in VASP, 18 runs (24 atoms): 741 to 1,425 s each on 16 vCPUs (AMD EPYC, Intel Xeon).", "r²SCAN+rVV10 relaxation in VASP, 3 runs (24 atoms): 450 to 1,191 s each on 16 vCPUs (AMD EPYC, Intel Xeon).", "PBEsol permittivity and Born charges by perturbation theory in VASP, 3 runs (24 atoms): 811 to 1,052 s each on 16 vCPUs (AMD EPYC, Intel Xeon).", "r²SCAN+rVV10 forces on displaced atoms in VASP, 15 runs (24 atoms): 432 to 1,179 s each on 16 vCPUs (AMD EPYC, Intel Xeon).", "r²SCAN+rVV10 relaxation under constant forces in VASP, 5 runs (24 atoms): 804 to 2,308 s each on 16 vCPUs (AMD EPYC, Intel Xeon).", "r²SCAN+rVV10 levels on a fine mesh in VASP (24 atoms): 527 s on 16 vCPUs (AMD EPYC).", "PBEsol relaxation under constant forces in VASP, 2 runs (24 atoms): 266 to 780 s each on 16 vCPUs (Intel Xeon).", "PBEsol levels on a fine mesh in VASP, 4 runs (24 atoms): 208 to 434 s each on 16 vCPUs (AMD EPYC, Intel Xeon).", "LDA relaxation in VASP, 3 runs (24 atoms): 97 to 403 s each on 16 vCPUs (AMD EPYC, Intel Xeon).", "LDA forces on displaced atoms in VASP, 8 runs (24 atoms): 137 to 1,019 s each on 16 vCPUs (AMD EPYC, Intel Xeon).", "LDA permittivity and Born charges by perturbation theory in VASP (24 atoms): 1,026 s on 16 vCPUs (AMD EPYC).", "LDA relaxation under constant forces in VASP, 2 runs (24 atoms): 301 to 494 s each on 16 vCPUs (AMD EPYC, Intel Xeon).", "LDA levels on a fine mesh in VASP (24 atoms): 331 s on 16 vCPUs (AMD EPYC).", "HSE06 single point in VASP, 3 runs (24 atoms): 1,036 to 1,234 s each on 32 vCPUs (AMD EPYC).", "dielectric-dependent hybrid single point in VASP (24 atoms): 1,004 s on 32 vCPUs (Intel Xeon).", "a search with the learned potential PET-MAD (24 atoms): 136 s on 32 vCPUs (AMD EPYC)."]}